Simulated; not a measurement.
{"formula": "BaSrAg2As2", "space_group": "P-3m1", "property": "lattice thermal conductivity", "of": {"temperature_K": 600}, "method": {"name": "the phonons' Boltzmann equation with three-phonon, four-phonon and isotope scattering, and wave-like tunnelling between branches, on forces from r²SCAN+rVV10", "program": "The DFT code, phono3py 4.13 and FourPhonon 1.3, with our own scripts for the force constants", "known_error": "In our tests near 300 K, some in PBEsol, crystals that were too anharmonic for this method or had imaginary modes came out at 0.3 to 4 times the measured value."}, "notes": ["Ba and Sr are ordered here on sites with like surroundings, over which a real sample may mix them at random. The conductivity is the ordered model's. Scattering by disorder is left out, so the disordered alloy's may be several times lower, above all where it mixes unlike masses.", "Wavevectors q are in the reciprocal axes of the conventional cell."], "caution": "Some of these results are doubtful; see the notes after them.", "structure": {"cell": {"a": 4.565, "c": 8.581}, "sites": [["Ba", "1a", 0, 0, 0], ["Sr", "1b", 0, 0, 0.5], ["Ag", "2d", "1/3", "2/3", 0.2671], ["As", "2d", "1/3", "2/3", 0.7402]], "relaxed_in": "r²SCAN+rVV10", "starting_structure": "a calculated one from the Open Quantum Materials Database"}, "values": {"conductivity_W_per_m_K": null}, "ground_state": {"method": "r²SCAN+rVV10", "program": "dft", "energy_above_hull_meV_per_atom": 0, "magnetic_order": "none"}, "notes_on_the_results": {"notes": ["The conductivity isn't settled, since in displacements as large as thermal motion's at 600 K the cubic forces are 30.0% of the harmonic ones, and we trust force constants of the lattice at rest only up to 30%. Its phonons' widths are on average 4.4% of their frequencies. The fitted force constants give no imaginary phonon.", "The solution itself came to 1.33 W/(m K), as a mean over directions. That and the figures below may be far off, and count as no values. In our tests, crystals that were too anharmonic mostly came out at 0.4 to 0.9 times their measured conductivities, but CuI at 4 times. The force constants were fitted to the forces in 124 randomly displaced supercells, without the long-range forces of Born charges, for which the crystal's gap in r²SCAN+rVV10 is too narrow.", "By direction, the solution came to 1.49 W/(m K) in the plane of a and b, and 1.00 along c.", "The heat capacity is 1.59 MJ/(m³ K). In displacements as large as classical thermal motion's, the cubic forces are 30% of the harmonic ones. The strongest bonds set that figure, which says little of a loosely held atom. Over all the modes, most of which carry little heat, the phonons' widths are on average 4.4% of their frequencies. Four-phonon collisions make 19% of the scattering of those that carry the heat.", "Half of the heat is carried by phonons below 48 cm⁻¹, and nine tenths below 88, in a spectrum that reaches 204 and whose widest gap runs from 154 to 168. Half is carried by free paths of over 10 nm, in modes that hold 1.6% of the heat capacity. Half is carried by phonons that are faster than 2.0 km/s, and half by those that live longer than 5.3 ps. These medians follow whichever modes still carry the heat, so more scattering can raise them.", "By frequency, in steps of 20 cm⁻¹ from zero, the shares of the heat are 12, 26, 30, 19, 7 and 3%, with 3% above 120. By branch, counted from the lowest at each wavevector, the first 6 carry 20, 21, 30, 6, 8 and 3%, and the other 12 together 13%.", "These are the 8 modes with the largest shares of the heat on this mesh of 2,025 wavevectors, each with its number of equivalent wavevectors, its frequency, speed and lifetime, and their joint share: branch 3 at q = (1/15, 0, 0), ×6, 25 cm⁻¹, 4.4 km/s, 21 ps, 5.2%; branch 3 at q = (0, 0, 1/9), ×2, 14 cm⁻¹, 3.3 km/s, 68 ps, 2.4%; branch 2 at q = (1/15, 0, 0), ×6, 14 cm⁻¹, 2.4 km/s, 29 ps, 2.2%; branch 3 at q = (1/15, 1/15, 1/9), ×12, 44 cm⁻¹, 3.9 km/s, 8.1 ps, 2.1%; branch 3 at q = (1/15, 0, 1/9), ×6, 29 cm⁻¹, 4.2 km/s, 11 ps, 2.0%; branch 3 at q = (0, 1/15, 1/9), ×6, 28 cm⁻¹, 4.0 km/s, 10 ps, 1.6%; branch 3 at q = (1/15, 1/15, 0), ×6, 42 cm⁻¹, 4.1 km/s, 10 ps, 1.6%; branch 1 at q = (1/15, 0, 1/9), ×6, 15 cm⁻¹, 2.0 km/s, 32 ps, 1.4%. The modes nearest Γ also stand for the longer waves that the mesh misses, so their shares, and those of the lowest frequencies, depend on the mesh. The four-phonon rates are sampled at random, so the lifetime and share of a mode that is scattered mostly that way can be far off.", "It would be 25% higher without four-phonon scattering, the same with one isotope of each element, and the same by relaxation times. Tunnelling between modes gives 10% of it, or 0.13 W/(m K), which is left out of the shares of the heat above. Our own correction for the longest sound waves, which phono3py's mesh samples poorly, gives 8% of the conductivity. In grains of 100 nm, whose walls scatter every phonon, it is 1.11 W/(m K), or 83% as much. That includes 0.13 W/(m K) of tunnelling, which was calculated again with the walls' scattering added to the modes' widths. Of the heat in those grains, tunnelling aside, half is carried below 51 cm⁻¹ and nine tenths below 92, and the lowest three branches carry 65%. With tunnelling, the conductivity within such a grain is 1.27 W/(m K) along a, 1.27 along b and 0.81 along c. Tunnelling isn't calculated again for the mean values without four-phonon scattering and with one isotope of each element, but is held at 0.13 W/(m K).", "By the fitted force constants, the lowest optical mode at Γ is 65 cm⁻¹, moving the atoms mostly along c, with 63% of its kinetic energy on As and 36% on Ag; and the lowest mode of the waves that double the cell, at A, is 40 cm⁻¹, moving the atoms mostly perpendicular to c, with 46% of its kinetic energy on Ba, 33% on Ag and 20% on As. A mode can be low because its atoms are heavy, so these shares needn't show which atom is held most loosely.", "At 600 K its phonons are strongly damped. Heat then also shifts their frequencies, which is left out, and can change the value by a third or more.", "A separate calculation of its harmonic spectrum, by frozen waves, found no imaginary mode at its own wavevectors.", "The remaining notes are on the crystal's structure and ground state.", "In r²SCAN+rVV10, a gap as narrow as this crystal's is often half the real one, or less."]}, "run_times": {"this_property": ["Drawing of randomly displaced supercells: 1 s on 4 vCPUs (AMD EPYC).", "r²SCAN+rVV10 single point, 128 runs: from 7 s (18 atoms, 36 k-points) to 38 s (30 atoms, 64 k-points) on 16 vCPUs, summing to 44 min.", "phono3py and FourPhonon, phonon Boltzmann transport with three-phonon scattering and randomly sampled four-phonon processes, after a fit of force constants to given forces (6 atoms, 2,025 three-phonon q-points): 2.6 min on 16 vCPUs (AMD EPYC).", "Together these used 12 vCPU-hours."]}}